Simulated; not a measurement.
{"formula": "LaYRhGa", "space_group": "Amm2", "property": "optical response and colour of a metal", "method": {"name": "r²SCAN", "program": "dft", "known_error": "In our tests on 21 metals, its reflectance near 633 nm missed the measured one by 4 percentage points in the median, but by 19 to 28 in copper, TiN and AuAl₂, and in an earlier test by 38 in VN."}, "notes": ["The spectrum is that of independent particles, without local fields or spin–orbit coupling. The free electrons' damping isn't calculated, but taken as 0.1 eV. The transitions between bands are smeared by 0.1 eV, and their lifetimes, which would smooth peaks and dips, are left out.", "A reflectance is a flat surface's at normal incidence, and the colour is that of its mirror reflection in daylight. They and ε are means over polarisations. The film is free-standing and has that mean ε, and the sunlight is AM1.5G. The sphere is far smaller than the wavelength, and a value for a range is a mean over photon energy.", "r²SCAN misplaces the f levels of La, so the transitions from or to them are unreliable.", "The lowest plasmon is taken as the first energy at which ε₁ rises through zero with an ε₂ under 2, or under 5 if that zero is sharp. The strongest peak of energy loss can lie far higher. Over 8 eV ε₁ often grazes zero, so the plasmon can be many eV wide, and another zero could have counted. Its energy hasn't been tested against measurement."], "structure": {"cell": {"a": 4.394, "b": 4.394, "c": 10.049}, "sites": [["La", "2a", 0, 0, 0], ["Y", "2b", 0.5, 0, 0.2942], ["Rh", "2a", 0, 0, 0.7457], ["Ga", "2b", 0.5, 0, 0.598]], "relaxed_in": "r²SCAN", "starting_structure": "a calculated one from the Alexandria database"}, "values": {"unscreened_plasma_energy_of_free_electrons_eV": 3.49, "least_unscreened_plasma_energy_over_polarisations_eV": 2.78, "polarisation_of_plasmon_and_onset": "along b", "lowest_plasmon_eV": 12.06, "interband_onset_eV": null, "reflectance_percent": {"450 nm": 48, "550 nm": 48, "633 nm": 54, "650 nm": 54}, "permittivity_at_633_nm": {"ε1": 0.14, "ε2": 18}, "interband_ε2": {"0.5 eV": 39, "0.75 eV": 27, "1 eV": 22, "1.25 eV": 32, "1.5 eV": 25, "2 eV": 18, "3 eV": 12, "5 eV": 6.3}, "colour_CIELAB": {"L*": 76, "a*": 2, "b*": 2, "C*": 3}, "sunlight_absorbed_by_an_opaque_piece_percent": 45, "daylight_through_a_10_nm_film_percent": 27, "width_of_hyperbolic_range_eV": 0.0, "absorption_of_a_small_sphere_in_water_um2_per_um3": {"400 to 700 nm": 18, "700 to 1350 nm": 5.5}, "mean_interband_ε2_from_800_to_2500_nm": 28}, "ground_state": {"method": "r²SCAN", "program": "dft", "energy_above_hull_meV_per_atom": 51, "magnetic_order": "none"}, "notes_on_the_results": {"notes": ["The free electrons' plasma energy is 3.49 eV (3.5 along a, 4.1 along b and 2.8 along c). The plasmon is given for light polarised along b, where the crystal conducts best. That polarisation's ε₁ first rises through zero at 0.99 eV, but with an ε₂ of 14 that is too damped to count as a plasmon. The lowest zero that is sharp, or has little loss, is the plasmon at 12.06 eV.", "Up to 8 eV, the mean ε₂ of the transitions between bands has a local peak of 36 at 1.3 eV. For light polarised along b, the ε₂ of the transitions between bands is already over 1 at 0.3 eV, the lowest energy that is looked at, so no onset is given. A clear window, in which it stays under 1 just above the plasmon, is looked for only where the plasmon lies under 5 eV.", "At 633 nm, by axis, ε is −4.1 + 11i along a, −2.6 + 19i along b and 7.0 + 24i along c. Depending on the polarisation, it reflects 53% along a, 55% along b and 53% along c, a contrast of 2 points.", "The absorption of a small sphere of it in water has no strong, clear peak between 0.5 and 5 eV, but rises to 77 μm² per μm³ by 5 eV. The sphere's plasmon needs ε₁ near −3.5 and a small ε₂.", "From 2.66 eV to 4.02 eV, ε₁ is negative for one polarisation and positive for another, and that is the widest of several such stretches. But to count as hyperbolic it has to be larger in size than ε₂ in both, and no such range is 0.05 eV wide. Within that stretch it comes nearest at 3.08 eV, where ε is 1.4 + 9.6i along a, −0.81 + 9.9i along b and −3.9 + 15i along c."]}, "run_times": {"this_property": ["r²SCAN single point with independent-particle optics (4 atoms, 600 k-points, 300-point k-mesh for the optics, 77 bands, k·p interpolation between the k-points): 48 s on 4 vCPUs (AMD EPYC)."]}}